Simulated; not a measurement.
{"formula": "LiTlOsCl6", "space_group": "P-31c", "property": "refractive index and optical absorption", "method": {"name": "r²SCAN+rVV10 by independent particles, moved to HSE06's gap, without excitons, local fields, phonons or spin–orbit coupling", "program": "dft", "known_error": "In our test on PbTe, whose gap spin–orbit coupling nearly closes, this method falsely made it a solar cell of 28% efficiency."}, "notes": ["Spin–orbit coupling, which is left out, may change the gap and this spectrum.", "The onsets share the error of HSE06's gap. In our one test on a magnet of a 4d or 5d metal HSE06's gap was about 2 eV wider than the measured one, and in 44 magnetic insulators of 3d metals it missed by 0.7 eV on average.", "Coordinates of k are in the reciprocal axes of the conventional cell.", "The remaining notes are on the crystal's structure and ground state.", "The ground state's two gaps alone don't show whether spin–orbit coupling has inverted the bands.", "Without a U, the gap in r²SCAN+rVV10 of a compound with moments on an open d shell can be several times too narrow.", "With spin–orbit coupling a gap in r²SCAN+rVV10 is usually too narrow, unless the bands are inverted, so it needn't be nearer the real one than the gap without.", "The magnetic orders were compared without spin–orbit coupling, which is strong on Os, and can change which is lowest.", "r²SCAN+rVV10 can choose the wrong magnetic order, or give one to a crystal that really has none."], "caution": "Some of these results are doubtful; see the notes after them.", "values": {"refractive_index_at_long_wavelengths": 2.13, "electronic_permittivity": 4.54, "refractive_index_at_589_nm": 2.16, "refractive_index_at_589_nm_by_polarisation": {"across c": 1.99, "along c": 2.48}, "birefringence_at_long_wavelengths": 0.011, "birefringence_at_589_nm": 0.494, "abbe_number": null, "onset_of_direct_absorption_at_1_per_μm_eV": 1.61, "onset_above_band_gap_eV": 0.02, "onset_of_direct_absorption_at_10_per_μm_eV": 1.61, "direct_absorption_at_589_nm_per_μm": 12, "efficiency_of_an_ideal_solar_cell_0.5_μm_thick_by_direct_absorption_percent": 21.8}, "structure": {"cell": {"a": 6.339, "c": 13.547}, "sites": [["Li", "2c", "1/3", "2/3", 0.25], ["Tl", "2b", 0, 0, 0], ["Os", "2d", "2/3", "1/3", 0.25], ["Cl", "12i", 0.0208, 0.3811, 0.6494]], "relaxed_in": "r²SCAN+rVV10", "starting_structure": "a calculated one from the Alexandria database"}, "ground_state": {"method": "r²SCAN+rVV10", "program": "dft", "energy_above_hull_meV_per_atom": 58, "magnetic_order": "antiferromagnetic"}, "notes_on_the_results": {"notes": ["Spin–orbit coupling takes much of r²SCAN+rVV10's gap, so this spectrum, which lacks it, may be far from the real one.", "Every transition is moved up by 1.11 eV, which makes the least direct gap 1.61 eV, as in HSE06. That is also its band gap, to within 0.02 eV.", "The transition across r²SCAN+rVV10's least direct gap, at a point near k = (0.37, 0.22, 0.33), is weak: its Kane energy 2|p|²/m is 0.03 eV, as a mean over polarisations (0.04 across c and 0.00 along c). No transition at that point up to 3.0 eV higher has a mean Kane energy of 1 eV. But absorption is strong just above that gap, so the transition across the least direct gap doesn't describe the edge.", "Some polarisation reaches 1 per μm at 1.61 eV, but from 1.83 to 2.01 eV none does, and only at 2.04 eV do they all. By axis, it is first reached at 1.61 eV across c and 2.02 eV along c. In between, the strongest absorption falls back to 0.00 per μm, at 1.92 eV.", "Up to 9 eV, the mean ε₂, smoothed by 0.1 eV, has 5 peaks, of which the lowest in energy and the most prominent are 0.93 at 2.1 eV, 2.6 at 2.7 eV, 2.5 at 4.2 eV and 5.8 at 7.7 eV.", "Light of 589 nm lies above the direct gap, so the index there is the real part of a complex one, which we haven't tested and which can change fast with the wavelength. The mean index rises by 0.6099 from 656 to 486 nm, for an Abbe number of 1.8, which doesn't count, since the crystal absorbs at or near those wavelengths.", "Sunlight (AM1.5G) offers 25.6 mA/cm² above the band gap of 1.60 eV, of which a film 500 nm thick on a mirror, with no reflection at its front, absorbs 18.3. With only the radiative loss of a perfect absorber with that gap, a film's efficiency would be 21.8%. That is as uncertain as the absorption near the edge.", "The shift exceeds the gap that it corrects, so the strength of the absorption near the edge is uncertain. Where that absorption is strong, the index is uncertain too, even at long wavelengths. In a magnet one shift for all transitions is crude, and those within an ion's own shell, which colour many such crystals, are missing. With Tl, spin–orbit coupling could lower the edge by anything from almost nothing to about 1.2 eV, and no value from this spectrum is corrected for that. If p, d or f levels of Tl and Os form a band edge, spin–orbit coupling mixes them, which can brighten a weak or forbidden transition, though not one that parity forbids, and can shrink the spread between polarisations.", "A weaker band lies below the main absorption, and the onset at 1 per μm may be either's."]}, "run_times": {"this_property": ["HSE06 single point with band energies (18 atoms, 32 k-points, bands at 2 k-points, spin-polarised): 2.3 min on 16 vCPUs (Intel Xeon).", "r²SCAN+rVV10 single point with independent-particle optics (18 atoms, 108 k-points, 169 bands, k·p interpolation between the k-points, spin-polarised): 70 s on 16 vCPUs (Intel Xeon).", "r²SCAN+rVV10 single point with independent-particle optics (18 atoms, 108 k-points, 1 k-point for the optics, 38 empty bands, spin-polarised): 79 s on 16 vCPUs (Intel Xeon).", "Together these used 77 vCPU-minutes."]}}